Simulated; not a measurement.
{"formula": "Nb3Cr", "space_group": "R-3m", "property": "relaxed structure and formation energy", "method": {"name": "r²SCAN", "program": "dft", "known_error": "On magnetic metals in our tests, it missed measured formation enthalpies by 0.08 eV per atom and volumes by 2% on average. Its competing phases and elements may have used any of our builds. Put on one zero, their energies agreed within 0.13 meV per atom in nine of ten, but about one magnetic run in fifty ended in another state."}, "notes": ["A learned potential took the relaxation's first steps, and DFT finished it. No distortion of lower symmetry was looked for, except any that an order of spins or orbitals brings, so the crystal may be unstable against one.", "The hull is built from a list of measured and predicted phases of these elements, in the same method. Most of those were relaxed by a learned potential and then loosely by DFT, which in a few left the potential's cell as it was.", "In our tests the cohesive energies of 22 transition metals missed by 0.4 eV per atom on average, and a compound carries its elements' errors in proportion.", "The states at the Fermi level are averaged over about 0.1 eV.", "A label such as Nb1 counts that element's sites, in the structure's order.", "The formation energy is relative to bcc Nb and antiferromagnetic bcc Cr.", "r²SCAN puts the magnetic metals Cr, Fe and Co too low in energy beside many of their compounds, so one that has been made can seem unstable, most of all where that element is among its competing phases. In our tests, the formation energies of CoSb, Co₂P, Zr₂Co, HfCo₂, FeGe, FeSi and Cr₃Si lay about 0.1 to 0.2 eV per atom above measured ones, but those of Pt's alloys with Cr or Fe (CrPt₃, FePt, FePt₃ and Fe₃Pt) lay about as far below.", "r²SCAN can give a metal moments that are too large, or that the real one lacks, and can choose the wrong order."], "caution": "Some of these results are doubtful; see the notes after them.", "values": {"formation_energy_eV_per_atom": 0.13, "energy_above_hull_meV_per_atom": 130, "cohesive_energy_eV_per_atom": 5.57, "band_gap_eV": 0.0, "states_at_fermi_level_per_eV_per_atom": 0.86, "unenhanced_sommerfeld_coefficient_mJ_per_K2_per_mol_of_atoms": 2.04, "density_g_per_cm3": 8.16, "volume_Å3_per_atom": 16.83, "magnetic_order": "antiferromagnetic", "kind_of_order_is_decided_in_this_method": true, "net_moment_μB_per_formula_unit": 0.0, "dimensions_of_bonding": 3, "is_polar": false, "nearest_neighbours_Å": {"Nb–Nb": 2.76, "Nb–Cr": 2.77}, "neighbours": {"Nb1": "8 Nb (6 at 2.76 and 2 at 2.92 Å) and 6 Cr at 3.23 Å", "Nb2": "10 Nb at 2.76 to 3.25 Å and 4 Cr (3 at 2.77 and 1 at 2.89 Å)", "Cr": "14 Nb (6 at 2.77, 2 at 2.89 and 6 at 3.23 Å)"}, "lowest_mixture_of_other_formulas": [{"formula": "Nb", "share_of_atoms": 0.75}, {"formula": "Cr", "share_of_atoms": 0.25}], "energy_above_that_mixture_meV_per_atom": 130}, "structure": {"cell": {"a": 4.479, "c": 11.624}, "sites": [["Nb", "3a", 0, 0, 0], ["Nb", "6c", 0, 0, 0.2515], ["Cr", "3b", 0, 0, 0.5]], "relaxed_in": "r²SCAN", "before_relaxation": {"source": "a calculated one from the Open Quantum Materials Database", "space_group": "Fm-3m", "cell": {"a": 6.415}, "sites": [["Nb", "4a", 0, 0, 0], ["Nb", "8c", 0.25, 0.25, 0.25], ["Cr", "4b", 0.5, 0.5, 0.5]]}}, "notes_on_the_results": {"notes": ["The crystal's relaxation began in space group Fm-3m with 4 atoms in the primitive cell, and didn't keep that symmetry.", "Learned potentials relaxed some other structures of this formula and put them higher, and DFT didn't calculate them, so one may still be lower."]}, "run_times": {"relaxation_and_ground_state": ["The learned potential PET-OMat, first guess at the structure, which DFT may not use (4 atoms): 7 s on 4 vCPUs (Intel Xeon).", "r²SCAN single point, 7 runs: from 4 s (4 atoms, 8×8×8 k-mesh, light settings) to 27 s (16 atoms, 128 k-points, spin-polarised, light settings) on 4 vCPUs (Intel Xeon), summing to 89 s.", "r²SCAN single point (8 atoms, 864 k-points, spin-polarised): 18 s on 16 vCPUs (Intel Xeon).", "r²SCAN relaxation (4 atoms, 8×8×8 k-mesh, spin-polarised, 11 steps): 32 s on 4 vCPUs (Intel Xeon).", "r²SCAN relaxation, 2 runs (spin-polarised): 14 s (4 atoms, 15×15×15 k-mesh, 5 steps) and 26 s (8 atoms, 256 k-points, 7 steps) on 16 vCPUs (Intel Xeon).", "r²SCAN single point with band energies (8 atoms, 864 k-points, bands at 180 k-points, spin-polarised): 22 s on 16 vCPUs (Intel Xeon).", "Together these used 30 vCPU-minutes."]}}